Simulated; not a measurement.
{"formula": "Bi2WO6", "space_group": "P4_2/mnm", "property": "electric field gradients and quadrupole couplings", "method": {"name": "r²SCAN", "program": "dft", "known_error": "In our tests on 74 crystals, 83 quadrupole couplings of various elements lay typically 10% from the measured ones, and within 25% four times in five, though small ones can be far off."}, "notes": ["The gradients are for atoms at rest. Vzz is the tensor's principal value of largest size. A coupling is the size of eQVzz/h, for the isotope's tabulated quadrupole moment Q (Stone, IAEA, INDC(NDS)-0833, 2021, and for Bi arXiv:2503.19488). A site's number counts its element's sites in the structure's order. The gradients are calculated with harder PAW data than usual, which can change the gradients at elements other than Bi by about a tenth.", "Spin–orbit coupling is left out, which can move the gradients at and beside Bi and W. In our tests it moved some heavy elements' by next to nothing, and Bi's in Bi₂Se₃ by over half.", "The remaining notes are on the crystal's structure and ground state.", "The gap in r²SCAN is typically 20 to 30% too narrow, by our tests.", "With spin–orbit coupling a gap in r²SCAN is usually too narrow, so it needn't be nearer the real one than the gap without."], "caution": "The crystal's structure or ground state is in some doubt; see the notes after the results.", "structure": {"cell": {"a": 5.035, "c": 10.352}, "sites": [["Bi", "4e", 0, 0, 0.3363], ["W", "2a", 0, 0, 0], ["O", "4f", 0.2751, 0.2751, 0], ["O", "8j", 0.3189, 0.3189, 0.363]], "relaxed_in": "r²SCAN", "starting_structure": "a calculated one from the Alexandria database"}, "values": {"sites": {"Bi": {"Vzz_1e21_V_per_m2": 11.0, "asymmetry": 0.58, "Vzz_axis": "at right angles to c", "isotope": "209Bi", "quadrupole_coupling_size_MHz": 112, "highest_NQR_line_MHz": 18.1}, "W": {"Vzz_1e21_V_per_m2": -19.3, "asymmetry": 0.67}, "O1": {"Vzz_1e21_V_per_m2": -6.09, "asymmetry": 0.46, "isotope": "17O", "quadrupole_coupling_size_MHz": 3.77, "highest_NQR_line_MHz": 1.09}, "O2": {"Vzz_1e21_V_per_m2": -3.0, "asymmetry": 0.39, "isotope": "17O", "quadrupole_coupling_size_MHz": 1.86, "highest_NQR_line_MHz": 0.542}}}, "ground_state": {"method": "r²SCAN", "program": "dft", "energy_above_hull_meV_per_atom": 128, "magnetic_order": "none"}, "notes_on_the_results": {"notes": ["By Löwdin's projections, Bi's p orbital along the axis of Vzz holds 0.49 electrons, and the two across it 0.51 each on average. These counts move charge from anions to cations, so they compare only between sites with like neighbours, and to about 0.03 electron. In our tests an imbalance of under 0.2 electron followed the gradient poorly.", "The remaining notes are on the crystal's structure and ground state.", "The crystal lies 128 meV per atom above another structure of this formula, a measured one (COD 2108252) in space group Pca2_1."]}, "run_times": {"this_property": ["r²SCAN single point with electric field gradients (18 atoms, 144 k-points, 800 eV cutoff): 38 s on 4 vCPUs (AMD EPYC).", "r²SCAN single point (18 atoms, 144 k-points): 18 s on 4 vCPUs (AMD EPYC).", "Together these used 3.7 vCPU-minutes."]}}